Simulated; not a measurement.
{"formula": "Zr2AuAl", "space_group": "Pmmm", "property": "Mössbauer parameters", "of": {"nucleus": "197Au"}, "method": {"name": "r²SCAN", "program": "dft", "known_error": "Those of linear gold(I) were 11 to 38% too small, and those of square-planar gold(III) up to 1.9 mm/s off, most of all where the measured one is near zero."}, "notes": ["Spin–orbit coupling is left out, which can move the gradients at and beside Au. In our tests it moved some heavy elements' by next to nothing, and Bi's in Bi₂Se₃ by over half.", "Where the asymmetry is near 1, the signs and Vzz's axis say little.", "The line was fitted to shifts from −1.47 to +2.45 mm/s, so one outside that range may be further off."], "values": {"sites": {"Au": {"isomer_shift_mm_per_s": null, "quadrupole_splitting_mm_per_s": -2.3, "Vzz_1e21_V_per_m2": -19.0, "asymmetry": 0.95, "Vzz_axis": "along b"}}}, "structure": {"cell": {"a": 3.237, "b": 4.145, "c": 5.755}, "sites": [["Zr", "2q", 0, 0, 0.2501], ["Au", "1f", 0.5, 0.5, 0], ["Al", "1h", 0.5, 0.5, 0.5]], "relaxed_in": "r²SCAN", "starting_structure": "a calculated one from the Alexandria database"}, "ground_state": {"method": "r²SCAN", "program": "dft", "energy_above_hull_meV_per_atom": 69, "magnetic_order": "none"}, "notes_on_the_results": {"notes": ["The parameters are for atoms at rest. Velocities are for the γ ray of 77.3 keV. The splitting has the sign of eQVzz, for the ground level's tabulated quadrupole moment Q of +547 mb (Stone, IAEA, INDC(NDS)-0833, 2021).", "At Au the isomer shift comes out as +4.66 mm/s.", "By Löwdin's projections in the DFT code, Au's d orbitals hold 9.51 electrons, and dxy + dx²−y² − (dxz + dyz)/2 − dz² is +0.03, with z along the axis of Vzz. These counts move charge from anions to cations, so they compare only between sites with like neighbours, and to about 0.03 electron. A positive imbalance makes Vzz more positive, but uneven p orbitals, which aren't counted, often outweigh it.", "The isomer shift is against a source in Pt, from the density at the nucleus by a straight line that is fitted to the measured shifts of 12 sites. It misses those by nearly a fifth of their range, so the shift isn't given as a value."]}, "run_times": {"this_property": ["r²SCAN single point with electric field gradients (4 atoms, 12,768 k-points): 12 min on 4 vCPUs (Intel Xeon).", "r²SCAN single point with electric field gradients on a coarser k-mesh as a check (4 atoms, 5,040 k-points): 79 s on 4 vCPUs (Intel Xeon).", "r²SCAN single point (4 atoms, 2,560 k-points): 32 s on 4 vCPUs (Intel Xeon).", "Together these used 55 vCPU-minutes."]}}